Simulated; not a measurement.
{"formula": "CH8AsN3O4", "space_group": "P2_1/c", "property": "effective masses", "method": {"name": "r²SCAN+rVV10 without spin–orbit coupling or phonons, as the bare bands' conductivity masses, averaged over each edge's carriers at 300 K", "program": "The DFT code and BoltzTraP2 26.3.1"}, "notes": ["A carrier's mass is the harmonic mean over directions.", "The distance to the next band is the least at one k-point, among the states within 0.1 eV of the edge.", "A density-of-states mass gives the effective density of states at 300 K, and can lie under the conductivity mass where a band isn't parabolic.", "Values are capped at 50 mₑ. A heavier mass is only rough, and the interpolation's noise can make it far too light.", "Coordinates of k are in the reciprocal axes of the conventional cell.", "The remaining notes are on the crystal's structure and ground state.", "In a crystal of molecules, the gap in r²SCAN+rVV10 was typically 35 to 45% narrower than by G₀W₀ in our tests."], "caution": "Some of these results are doubtful; see the notes after them.", "values": {"electron_mass_mₑ": 0.68, "electron_masses_by_direction_mₑ": {"at 5° from the normal to the ab plane": 0.63, "across that direction": 0.71}, "electron_density_of_states_mass_mₑ": 0.67, "effective_density_of_conduction_states_at_300_K_per_cm3": 1.4e+19, "conduction_bottom_at": "Γ", "distance_to_the_next_conduction_band_eV": 0.45, "hole_mass_mₑ": 29, "hole_masses_by_direction_mₑ": {"along b": 19, "along c": 24, "normal to the bc plane": "over 50"}, "hole_density_of_states_mass_mₑ": 11, "effective_density_of_valence_states_at_300_K_per_cm3": 9.8e+20, "valence_top_at": "zone-boundary point k = (0.5, 0, 0)", "distance_to_the_next_valence_band_eV": 0.0}, "structure": {"cell": {"a": 5.968, "b": 13.267, "c": 7.753, "beta": 91.72}, "sites": [["C", "4e", 0.1065, 0.1197, 0.0472], ["H", "4e", 0.0887, 0.1475, 0.3025], ["H", "4e", 0.0895, 0.1032, 0.7882], ["H", "4e", 0.139, 0.6668, 0.6283], ["H", "4e", 0.1466, 0.6849, 0.318], ["H", "4e", 0.2604, 0.5369, 0.0636], ["H", "4e", 0.3862, 0.0618, 0.173], ["H", "4e", 0.3811, 0.0599, 0.9454], ["H", "4e", 0.4594, 0.2192, 0.3591], ["As", "4e", 0.4661, 0.6325, 0.8903], ["O", "4e", 0.2186, 0.5888, 0.9743], ["O", "4e", 0.3835, 0.7249, 0.7582], ["O", "4e", 0.3883, 0.0409, 0.7013], ["O", "4e", 0.368, 0.1746, 0.4384], ["N", "4e", 0.0012, 0.1465, 0.1886], ["N", "4e", 0.0095, 0.1305, 0.8917], ["N", "4e", 0.3111, 0.0797, 0.0583]], "relaxed_in": "r²SCAN+rVV10", "starting_structure": "a measured one from the Crystallography Open Database"}, "ground_state": {"method": "r²SCAN+rVV10", "program": "dft", "energy_above_hull_meV_per_atom": 56, "magnetic_order": "none"}, "notes_on_the_results": {"notes": ["Holes, whose edge lies at the zone-boundary point k = (0.5, 0, 0): 19.1 mₑ along b, 23.5 along c and 110 normal to the bc plane, with a harmonic mean of 28.8. Their density-of-states mass, with all bands and valleys, is 11.5 mₑ. At the edge's own wavevector, the next band lies 0.09 eV lower. Among the states within 0.1 eV of the edge, that vertical distance falls to zero.", "The remaining notes are on the crystal's structure and ground state.", "Its volume ends 6% smaller than in the measured structure from which it began. The calculation leaves out thermal and zero-point expansion."], "on_the_method": {"known_error": "We have no test on crystals of molecules or on bands as narrow as its holes', whose masses depend strongly on the functional, and whose real carriers often hop as small polarons."}}, "run_times": {"this_property": ["r²SCAN+rVV10 single point with band energies, 6 runs (68 atoms, 18 k-points): from 12 s (bands at 38 k-points) to 2.7 min (bands at 320 k-points) on 16 vCPUs, summing to 6.4 min.", "BoltzTraP2, band interpolation and Boltzmann transport (68 atoms, 8 bands, 387 irreducible k-points): 20 s on 4 vCPUs (AMD EPYC).", "Together these used 1.7 vCPU-hours."]}}